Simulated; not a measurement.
{"formula": "HfTi2Ni4Sb4", "space_group": "I-42m", "property": "Bader charges", "method": {"name": "r²SCAN, with Bader's analysis of the density", "program": "our DFT code", "known_error": "In our tests on over 100 crystals, our DFT code's and VASP's mean charges of an element differed by 0.01 e in the median, and by about 0.3 e at most, in perchlorates, where our DFT code's match a calculation with all the electrons."}, "notes": ["Sites are numbered by element in the order of the structure's list, and are given only where an element's atoms differ by 0.05 e or more.", "A Bader charge is not an oxidation state: in a salt it's usually smaller, and in an alloy it also counts how the atoms share the space.", "Our own script averages the atoms' charges, and gives any maximum of the density on a bond between two like atoms of a non-metal or metalloid to those atoms.", "The values leave out spin–orbit coupling."], "caution": "The crystal's structure or ground state is in some doubt; see the notes after the results.", "structure": {"cell": {"a": 5.94, "c": 11.722}, "sites": [["Hf", "2a", 0, 0, 0], ["Ti", "4d", 0, 0.5, 0.25], ["Ni", "8i", 0.2403, 0.2403, 0.1323], ["Sb", "4c", 0, 0.5, 0], ["Sb", "4e", 0, 0, 0.263]], "relaxed_in": "r²SCAN", "starting_structure": "a calculated one from the Open Quantum Materials Database"}, "values": {"mean_charges_e": {"Hf": 1.61, "Ti": 1.41, "Ni": -0.75, "Sb": -0.35}, "charges_of_unlike_sites_e": {"Sb1": -0.43, "Sb2": -0.28}, "mean_basin_volumes_Å3": {"Hf": 14.1, "Ti": 10.9, "Ni": 16.1, "Sb": 26.7}}, "ground_state": {"method": "r²SCAN", "program": "our DFT code", "energy_above_hull_meV_per_atom": 6, "magnetic_order": "none"}, "notes_on_the_results": {"notes": ["The remaining notes are on the crystal's structure and ground state.", "Without spin–orbit coupling, a narrow gap in r²SCAN of a compound of Sb, Te, Hg or Tl can be too wide as well as too narrow."]}, "run_times": {"this_property": ["Our DFT code, r²SCAN single point with Bader charges (11 atoms, 200 k-points): 47 s on 4 vCPUs (AMD EPYC)."]}}